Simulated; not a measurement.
{"material": "amorphous Zn₇₄Al₂₆ oxide", "family": "amorphous oxide semiconductors", "design": {"base": "Zn", "second": "Al", "second_percent": 26, "third": null, "third_percent": 0, "fourth": null, "fourth_percent": 0}, "nominal_atomic_percent": {"Al": 12.21, "O": 53.05, "Zn": 34.74}, "method": "The learned potential PET-MAD-S 1.6 cooled 6 melts of about 98 atoms (starting temperature 3100 to 3400 K) at 68 to 210 K/ps, with its pressure corrected to DFT's, to 45% of their starting temperature, and then to 300 K in a few ps. r²SCAN+rVV10 then relaxed each glass's atoms and volume at 0 K. Springs kept the hot anions from pairing. So fast a quench leaves more disorder than a real glass has, and the composition may really crystallise or unmix. VASP then calculated the cells in r²SCAN+rVV10 at one k-point, without spin. A cell counts as relaxed if no force is over 0.15 eV/Å. A learned potential proposes how the ions follow a strain or a field, and directions in which it slides are pinned. That can leave one cell's modulus a fifth too high. The moduli are Voigt's averages, an upper bound. Neighbours are counted within 1.32 times the cation's usual distance to its three nearest anions, and their means are over the cations. The mean bond length averages each kind of bond's median. The formation energy is from the elements' crystals and molecules, whose runs had their own cutoff and k-meshes, with no correction. The electrons' responses are plain r²SCAN's. ε∞ is from our DFT code, by perturbation theory on a 3×3×3 mesh, with the cells as VASP had relaxed them. The ions' part of κ is VASP's, with Born charges from a finite field at one k-point. The spectrum is VASP's, of independent electrons on a 3×3×3 mesh, with the empty bands raised by HSE06's shift. Tauc's line is fitted where α is 30,000 to 200,000 per cm, and no gap is given where it ends well below the cells' lowest transitions. The index is at 633 nm, from our DFT code's ε∞, with that spectrum's dispersion.", "check_against_measurements": {"summary": "Against measurements on dense films and bulk glasses of oxides and oxynitrides, this method's mean error, and its root-mean-square error in a change, were: density 1% low and 5% (45 cases); Young's modulus 18% low and 21% (29 cases); index 1% high and 3% (34 cases); dielectric constant κ 3% low and 37% (76 cases); Tauc gap 13% low and 23% (31 cases, and 1 with no value). Over amorphous materials of all sorts, they were 1% high and 2% for 50 bond lengths, and 1% high and 13% for 53 coordination numbers. No formation energy or thermal conductivity was compared. Those cases had ε∞ from VASP's finite field at one k-point, so the index and κ with our DFT code's ε∞ haven't been compared with measurements.", "properties": {"density": {"bar": "met", "least_change_taken_as_resolved": "12%"}, "Young's modulus": {"bar": "missed, with an error in a change of 21% (23% among films), against a bar of 11% and 64% for predicting no change", "least_change_taken_as_resolved": "26%"}, "refractive index": {"bar": "missed, with an error in a change of 4.1% among films, against a bar of 3.5% and 19% for predicting no change", "least_change_taken_as_resolved": "7%"}, "dielectric constant κ": {"bar": "missed, with an error in a change of 37% (45% among films), against a bar of 15% and 90% for predicting no change", "least_change_taken_as_resolved": "57%"}, "mean bond length": {"bar": "missed, with an error in a change of 2.7% among films, against a bar of 2% and 22% for predicting no change", "least_change_taken_as_resolved": "4%"}, "mean coordination number": {"bar": "missed, with an error in a change of 13% (15% among films), against a bar of 10% and 69% for predicting no change", "least_change_taken_as_resolved": "17%"}}}, "density_g_per_cm3": {"mean": 4.787, "standard_error": 0.025, "cells": 6}, "youngs_modulus_gpa": {"mean": 96.184, "standard_error": 2.149, "cells": 6}, "refractive_index": {"mean": 1.932, "standard_error": 0.008, "cells": 4}, "static_dielectric_constant": {"mean": 11.664, "standard_error": 0.327, "cells": 4}, "mean_coordination": {"mean": 4.137, "standard_error": 0.026, "cells": 6}, "mean_bond_length_angstrom": {"mean": 1.931, "standard_error": 0.002, "cells": 6}, "formation_energy_ev_per_atom": {"mean": -2.043, "standard_error": 0.004, "cells": 6}, "reuss_lower_bound_on_youngs_modulus_gpa": 90.483, "neighbours": {"Al": {"O": {"number": 4.111, "median_distance_angstrom": 1.771}}, "O": {"Al": {"number": 0.946, "median_distance_angstrom": 1.771}, "Zn": {"number": 2.716, "median_distance_angstrom": 1.987}}, "Zn": {"O": {"number": 4.146, "median_distance_angstrom": 1.987}}}, "notes_on_the_results": {"remarks": ["1 of the 6 melts showed Bragg peaks at first, and ended amorphous only when cooled again, faster.", "HSE06's highest filled and lowest empty levels at Γ, which may be a defect's, lie 2.97, 3.14, 3.09, 3.36 eV apart in the cells. It puts the six levels on each side of the gap 1.30 eV further apart, on average, than r²SCAN does.", "No Tauc gap is given, since the fitted line ends below the cells' lowest transitions.", "The cells' own indices are 1.942, 1.938, 1.940, 1.907, and those cells' mean density is 4.800 g/cm³."]}, "run_times": ["r²SCAN response to a field in our DFT code, 4 runs (98 to 100 atoms): 22 to 29 s each on one H100."]}